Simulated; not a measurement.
{"material": "monolayer SnO on Ga(010)", "family": "contacts to monolayer semiconductors", "design": {"channel": "SnO", "contact": "Ga", "face": null}, "system": "monolayer SnO on Ga(010)", "channel": "SnO", "contact": "Ga", "contact_structure": "α-gallium", "contact_face": "(010)", "method": "One unstrained sheet on a slab of the contact, relaxed in r²SCAN+rVV10 by our DFT code, with 0.1 eV of Gaussian smearing, from a structure that the learned potential PET-MAD had chosen and relaxed. The free sheet's HSE06 band edges, with spin–orbit shifts from r²SCAN in VASP, are placed by the electrostatic potential at the sheet's innermost atoms. The values are the cells' weighted mean.", "check_against_measurements": {"summary": "Against published spectra of 18 monolayers on clean conductors (such as those of Bruix et al.), hole barriers were 0.20 eV off (root mean square, and 0.64 at worst), and the change from one channel to another 0.13 eV off, while three monolayer transistors' electron barriers (Xing et al. and Liu et al.) were 0.16 to 0.63 eV under the calculated ones. The change from one contact to another is much less sure: in those spectra it was 0.23 eV off, no better than predicting no change (0.20), and in devices, mostly of thicker flakes that were calculated as one sheet, it was 0.34 eV off against 0.42, a gain that rests on one laboratory's series, with only 5 of 14 large calculated changes measured at half their size or more. One more measured contact gave no result, as its relaxation didn't settle. A later comparison, with one spectrum each of MoSSe, WSSe, PtTe₂, phosphorene, arsenene and PbI₂ (such as that of Sakano et al.), was worse: their hole barriers were 0.38 eV off (0.73 for phosphorene), and a change of channel 0.41 eV, against 0.73 for predicting none. Beyond those, only the dichalcogenides of Mo and W, PtSe₂, InSe and GaSe were compared. The other properties, the metallic compounds and most of the other contacts weren't.", "properties": {"electron barrier": {"bar": "missed, with an error of 0.23 eV in a change of contact in spectra, against 0.20 for predicting no change, though it met the bar in devices and, over all the spectra, for a change of channel", "least_change_taken_as_resolved": "0.45 eV"}, "hole barrier": {"bar": "missed, with an error of 0.23 eV in a change of contact in spectra, against 0.20 for predicting no change, though it met the bar in devices and, over all the spectra, for a change of channel", "least_change_taken_as_resolved": "0.45 eV"}}, "failed": {"a barrier's change between two contacts, against spectra": "an error in a change of 0.23 eV, against a bar of 0.40 and 0.20 for predicting no change, though it beat that against devices"}}, "limits": "This is an ideal, clean and static contact to an undoped sheet, unlike a metal that is evaporated straight onto one. The free sheet's edges are moved rigidly, which leaves out the contact's screening of the gap and the mixing of their states. Barriers read from transistors can be far lower. Only pure Fe, Co and Ni have spin, and no charge density wave is looked for, though a contact's free top layer can relax into one. The sheet can shift one thin slab's work function by up to about 0.3 eV.", "caution": "Some of these results are doubtful; see the notes after them.", "definitions": "The electron barrier is the sheet's conduction edge less the Fermi level, and the hole barrier the Fermi level less its valence edge. The spacing is between the two facing planes of atoms. The work of separation parts the two without letting either relax.", "free_sheet": {"structure": "litharge type", "lattice_A": [3.755, 3.755], "ionisation_energy_eV": 6.131, "electron_affinity_eV": 2.143}, "values": {"electron_barrier_eV": 1.64, "hole_barrier_eV": 2.349, "work_function_of_slab_underside_eV": 4.868, "vacuum_level_change_on_adding_sheet_eV": -1.032, "rigid_work_of_separation_J_per_m2": 0.897, "spacing_between_outer_planes_A": 2.422}, "cells": [{"contact_thickness": "6 planes", "contact_strains": [0.0153, 0.002], "area_A2": 183.29, "weight": 0.5, "values": {"electron_barrier_eV": 1.622, "hole_barrier_eV": 2.366, "work_function_of_slab_underside_eV": 4.844, "vacuum_level_change_on_adding_sheet_eV": -1.026, "rigid_work_of_separation_J_per_m2": 0.859, "spacing_between_outer_planes_A": 2.436}, "largest_force_eV_per_A": 0.038, "structure_from_learned_potential": {"cell_A": [[-11.265, -7.51, 0.0], [7.51, -11.265, 0.0], [0.0, 0.0, 27.88]], "symbols": ["Sn", "Sn", "O", "O", "Sn", "Sn", "O", "O", "Sn", "Sn", "O", "O", "Sn", "Sn", "O", "O", "Sn", "Sn", "O", "O", "Sn", "Sn", "O", "O", "Sn", "Sn", "O", "O", "Sn", "Sn", "O", "O", "Sn", "Sn", "O", "O", "Sn", "Sn", "O", "O", "Sn", "Sn", "O", "O", "Sn", "Sn", "O", "O", "Sn", "Sn", "O", "O", "Ga", "Ga", "Ga", "Ga", "Ga", "Ga", "Ga", "Ga", "Ga", "Ga", "Ga", "Ga", "Ga", "Ga", "Ga", "Ga", "Ga", "Ga", "Ga", "Ga", "Ga", "Ga", "Ga", "Ga", "Ga", "Ga", "Ga", "Ga", "Ga", "Ga", "Ga", "Ga", "Ga", "Ga", "Ga", "Ga", "Ga", "Ga", "Ga", "Ga", "Ga", "Ga", "Ga", "Ga", "Ga", "Ga", "Ga", "Ga", "Ga", "Ga", "Ga", "Ga", "Ga", "Ga", "Ga", "Ga", "Ga", "Ga", "Ga", "Ga", "Ga", "Ga", "Ga", "Ga", "Ga", "Ga", "Ga", "Ga", "Ga", "Ga", "Ga", "Ga", "Ga", "Ga", "Ga", "Ga", "Ga", "Ga", "Ga", "Ga", "Ga", "Ga", "Ga", "Ga", "Ga", "Ga", "Ga", "Ga", "Ga", "Ga", "Ga", "Ga", "Ga", "Ga", "Ga", "Ga", "Ga", "Ga", "Ga", "Ga", "Ga", "Ga", "Ga", "Ga", "Ga", "Ga", "Ga", "Ga"], "positions_A": [[-9.932, -27.632, 20.8], [-8.056, -25.759, 18.556], [-9.959, -25.74, 19.549], [-8.03, -27.535, 19.732], [-9.969, -23.874, 20.827], [-8.05, -22.023, 18.508], [-9.912, -22.031, 19.625], [-8.037, -23.893, 19.679], [-6.212, -31.356, 20.88], [-4.278, -29.513, 18.552], [-6.167, -29.477, 19.68], [-4.294, -31.366, 19.698], [-6.166, -27.63, 20.841], [-4.275, -25.75, 18.489], [-6.136, -25.74, 19.608], [-4.257, -27.607, 19.616], [-6.158, -23.894, 20.839], [-4.299, -22.005, 18.534], [-6.156, -22.016, 19.65], [-4.28, -23.867, 19.649], [-6.208, -20.097, 20.809], [-4.306, -18.244, 18.535], [-6.174, -18.246, 19.651], [-4.309, -20.134, 19.622], [-2.4, -31.416, 20.842], [-0.582, -29.508, 18.396], [-2.403, -29.529, 19.756], [-0.54, -31.398, 19.579], [-2.392, -27.631, 20.832], [-0.522, -25.75, 18.521], [-2.418, -25.726, 19.659], [-0.549, -27.639, 19.572], [-2.402, -23.868, 20.834], [-0.535, -21.98, 18.528], [-2.433, -21.989, 19.631], [-0.543, -23.855, 19.617], [-2.396, -20.096, 20.823], [-0.552, -18.187, 18.395], [-2.407, -18.26, 19.603], [-0.558, -20.155, 19.671], [-2.424, -16.378, 20.862], [-0.618, -14.452, 18.494], [-2.423, -14.486, 19.778], [-0.573, -16.361, 19.724], [1.335, -27.625, 20.816], [3.294, -25.767, 18.405], [1.301, -25.738, 19.698], [3.203, -27.656, 19.635], [1.382, -23.864, 20.812], [3.238, -22.033, 18.366], [1.348, -21.969, 19.558], [3.228, -23.867, 19.687], [-2.495, -12.73, 16.398], [-5.015, -8.89, 16.261], [-7.555, -5.026, 16.261], [1.239, -10.034, 16.291], [-1.264, -6.287, 15.831], [-4.006, -2.434, 15.833], [5.121, -7.54, 16.26], [2.521, -3.739, 15.924], [0.007, 0.241, 15.877], [-5.265, -12.519, 16.255], [-7.642, -8.675, 16.195], [-2.714, -16.053, 16.29], [-1.69, -10.22, 16.093], [-3.916, -6.258, 15.95], [0.874, -13.614, 16.212], [2.309, -7.62, 15.969], [-0.139, -3.774, 15.843], [4.727, -11.329, 16.088], [-1.201, -14.409, 14.672], [-3.866, -10.886, 14.676], [-6.19, -6.936, 14.718], [2.407, -11.654, 14.591], [-0.196, -8.406, 14.728], [-2.577, -4.224, 14.666], [6.345, -9.177, 14.627], [3.88, -5.696, 14.735], [1.428, -1.684, 14.719], [-3.891, -14.228, 14.674], [-6.484, -10.643, 14.69], [-8.846, -6.698, 14.68], [-0.263, -11.837, 14.695], [-2.906, -8.315, 14.705], [-5.449, -4.387, 14.747], [3.719, -9.334, 14.689], [1.095, -5.816, 14.658], [-1.321, -1.777, 14.708], [-4.381, -13.768, 12.308], [-6.884, -10.013, 12.308], [-9.387, -6.258, 12.308], [-0.626, -11.265, 12.308], [-3.129, -7.51, 12.308], [-5.632, -3.755, 12.308], [3.129, -8.761, 12.308], [0.626, -5.006, 12.308], [-1.877, -1.252, 12.308], [4.181, -6.271, 12.308], [1.678, -2.516, 12.308], [6.684, -10.026, 12.308], [-3.329, -11.278, 12.308], [-5.832, -7.523, 12.308], [-0.826, -15.033, 12.308], [0.426, -8.775, 12.308], [-2.077, -5.02, 12.308], [2.929, -12.529, 12.308], [-3.129, -15.645, 10.882], [-5.632, -11.89, 10.882], [-8.136, -8.136, 10.882], [0.626, -13.142, 10.882], [-1.877, -9.387, 10.882], [-4.381, -5.632, 10.882], [4.381, -10.639, 10.882], [1.877, -6.884, 10.882], [-0.626, -3.129, 10.882], [5.432, -8.149, 10.882], [2.929, -4.394, 10.882], [0.426, -0.639, 10.882], [-2.077, -13.155, 10.882], [-4.58, -9.4, 10.882], [-7.084, -5.646, 10.882], [1.678, -10.652, 10.882], [-0.826, -6.897, 10.882], [-3.329, -3.142, 10.882], [5.006, -7.51, 8.47], [2.503, -3.755, 8.47], [0.0, 0.0, 8.47], [-2.503, -12.516, 8.47], [-5.006, -8.761, 8.47], [-7.51, -5.006, 8.47], [1.252, -10.013, 8.47], [-1.252, -6.258, 8.47], [-3.755, -2.503, 8.47], [2.303, -7.523, 8.47], [-0.2, -3.768, 8.47], [4.807, -11.278, 8.47], [-5.206, -12.529, 8.47], [-7.71, -8.775, 8.47], [-2.703, -16.284, 8.47], [-1.451, -10.026, 8.47], [-3.955, -6.271, 8.47], [1.052, -13.781, 8.47], [6.258, -9.387, 7.0], [3.755, -5.632, 7.0], [1.252, -1.877, 7.0], [-1.252, -14.394, 7.0], [-3.755, -10.639, 7.0], [-6.258, -6.884, 7.0], [2.503, -11.89, 7.0], [0.0, -8.136, 7.0], [-2.503, -4.381, 7.0], [3.555, -9.4, 7.0], [1.052, -5.646, 7.0], [-1.451, -1.891, 7.0], [-3.955, -14.407, 7.0], [-6.458, -10.652, 7.0], [-8.961, -6.897, 7.0], [-0.2, -11.904, 7.0], [-2.703, -8.149, 7.0], [-5.206, -4.394, 7.0]]}, "structure_after_dft": {"cell_A": [[-11.265, -7.51, 0.0], [7.51, -11.265, 0.0], [0.0, 0.0, 27.88]], "symbols": ["Sn", "Sn", "O", "O", "Sn", "Sn", "O", "O", "Sn", "Sn", "O", "O", "Sn", "Sn", "O", "O", "Sn", "Sn", "O", "O", "Sn", "Sn", "O", "O", "Sn", "Sn", "O", "O", "Sn", "Sn", "O", "O", "Sn", "Sn", "O", "O", "Sn", "Sn", "O", "O", "Sn", "Sn", "O", "O", "Sn", "Sn", "O", "O", "Sn", "Sn", "O", "O", "Ga", "Ga", "Ga", "Ga", "Ga", "Ga", "Ga", "Ga", "Ga", "Ga", "Ga", "Ga", "Ga", "Ga", "Ga", "Ga", "Ga", "Ga", "Ga", "Ga", "Ga", "Ga", "Ga", "Ga", "Ga", "Ga", "Ga", "Ga", "Ga", "Ga", "Ga", "Ga", "Ga", "Ga", "Ga", "Ga", "Ga", "Ga", "Ga", "Ga", "Ga", "Ga", "Ga", "Ga", "Ga", "Ga", "Ga", "Ga", "Ga", "Ga", "Ga", "Ga", "Ga", "Ga", "Ga", "Ga", "Ga", "Ga", "Ga", "Ga", "Ga", "Ga", "Ga", "Ga", "Ga", "Ga", "Ga", "Ga", "Ga", "Ga", "Ga", "Ga", "Ga", "Ga", "Ga", "Ga", "Ga", "Ga", "Ga", "Ga", "Ga", "Ga", "Ga", "Ga", "Ga", "Ga", "Ga", "Ga", "Ga", "Ga", "Ga", "Ga", "Ga", "Ga", "Ga", "Ga", "Ga", "Ga", "Ga", "Ga", "Ga", "Ga", "Ga", "Ga", "Ga", "Ga", "Ga", "Ga"], "positions_A": [[-9.886, -27.577, 20.831], [-7.995, -25.794, 18.533], [-9.92, -25.765, 19.528], [-7.927, -27.51, 19.801], [-9.947, -23.951, 20.843], [-8.11, -22.076, 18.49], [-9.937, -22.124, 19.679], [-8.015, -23.948, 19.669], [-6.164, -31.349, 21.009], [-4.198, -29.547, 18.68], [-6.016, -29.439, 19.862], [-4.268, -31.435, 19.818], [-6.045, -27.537, 20.882], [-4.105, -25.756, 18.472], [-6.032, -25.735, 19.527], [-4.113, -27.568, 19.666], [-6.098, -23.916, 20.766], [-4.265, -22.024, 18.477], [-6.149, -22.097, 19.536], [-4.173, -23.858, 19.612], [-6.202, -20.225, 20.81], [-4.39, -18.246, 18.562], [-6.213, -18.313, 19.782], [-4.361, -20.184, 19.581], [-2.378, -31.513, 20.93], [-0.585, -29.542, 18.521], [-2.358, -29.563, 19.928], [-0.561, -31.5, 19.629], [-2.31, -27.591, 20.914], [-0.398, -25.729, 18.578], [-2.267, -25.674, 19.737], [-0.487, -27.634, 19.642], [-2.315, -23.791, 20.812], [-0.456, -21.89, 18.51], [-2.392, -21.932, 19.556], [-0.452, -23.76, 19.601], [-2.434, -20.111, 20.809], [-0.568, -18.197, 18.437], [-2.495, -18.29, 19.61], [-0.549, -20.099, 19.743], [-2.472, -16.445, 20.925], [-0.668, -14.501, 18.567], [-2.471, -14.513, 19.933], [-0.61, -16.439, 19.809], [1.334, -27.645, 20.921], [3.281, -25.716, 18.554], [1.349, -25.682, 19.882], [3.133, -27.685, 19.699], [1.401, -23.746, 20.879], [3.355, -21.975, 18.457], [1.406, -21.866, 19.584], [3.28, -23.769, 19.808], [-2.494, -12.684, 16.442], [-5.039, -8.862, 16.204], [-7.534, -5.017, 16.18], [1.182, -10.06, 16.277], [-1.305, -6.249, 15.82], [-3.9, -2.358, 15.808], [5.1, -7.452, 16.232], [2.529, -3.714, 15.902], [0.004, 0.245, 15.869], [-5.228, -12.488, 16.234], [-7.632, -8.691, 16.121], [-2.697, -16.078, 16.358], [-1.667, -10.169, 16.151], [-3.928, -6.308, 15.884], [0.907, -13.686, 16.199], [2.211, -7.632, 16.068], [-0.127, -3.803, 15.769], [4.776, -11.222, 16.096], [-1.27, -14.415, 14.661], [-3.827, -10.829, 14.667], [-6.244, -6.891, 14.69], [2.336, -11.706, 14.608], [-0.194, -8.355, 14.702], [-2.605, -4.242, 14.645], [6.278, -9.166, 14.627], [3.819, -5.689, 14.716], [1.384, -1.69, 14.693], [-3.887, -14.264, 14.677], [-6.442, -10.679, 14.66], [-8.903, -6.73, 14.675], [-0.33, -11.906, 14.702], [-2.856, -8.338, 14.657], [-5.368, -4.376, 14.707], [3.642, -9.313, 14.718], [1.103, -5.829, 14.644], [-1.37, -1.792, 14.712], [-4.381, -13.768, 12.295], [-6.884, -10.013, 12.295], [-9.387, -6.258, 12.295], [-0.626, -11.265, 12.295], [-3.129, -7.51, 12.295], [-5.632, -3.755, 12.295], [3.129, -8.761, 12.295], [0.626, -5.006, 12.295], [-1.877, -1.252, 12.295], [4.181, -6.271, 12.295], [1.678, -2.516, 12.295], [6.684, -10.026, 12.295], [-3.329, -11.278, 12.295], [-5.832, -7.523, 12.295], [-0.826, -15.033, 12.295], [0.426, -8.775, 12.295], [-2.077, -5.02, 12.295], [2.929, -12.529, 12.295], [-3.129, -15.645, 10.894], [-5.632, -11.89, 10.894], [-8.136, -8.136, 10.894], [0.626, -13.142, 10.894], [-1.877, -9.387, 10.894], [-4.381, -5.632, 10.894], [4.381, -10.639, 10.894], [1.877, -6.884, 10.894], [-0.626, -3.129, 10.894], [5.432, -8.149, 10.894], [2.929, -4.394, 10.894], [0.426, -0.639, 10.894], [-2.077, -13.155, 10.894], [-4.58, -9.4, 10.894], [-7.084, -5.646, 10.894], [1.678, -10.652, 10.894], [-0.826, -6.897, 10.894], [-3.329, -3.142, 10.894], [5.006, -7.51, 8.48], [2.503, -3.755, 8.48], [0.0, 0.0, 8.48], [-2.503, -12.516, 8.48], [-5.006, -8.761, 8.48], [-7.51, -5.006, 8.48], [1.252, -10.013, 8.48], [-1.252, -6.258, 8.48], [-3.755, -2.503, 8.48], [2.303, -7.523, 8.48], [-0.2, -3.768, 8.48], [4.807, -11.278, 8.48], [-5.206, -12.529, 8.48], [-7.71, -8.775, 8.48], [-2.703, -16.284, 8.48], [-1.451, -10.026, 8.48], [-3.955, -6.271, 8.48], [1.052, -13.781, 8.48], [6.258, -9.387, 6.965], [3.755, -5.632, 6.965], [1.252, -1.877, 6.965], [-1.252, -14.394, 6.965], [-3.755, -10.639, 6.965], [-6.258, -6.884, 6.965], [2.503, -11.89, 6.965], [0.0, -8.136, 6.965], [-2.503, -4.381, 6.965], [3.555, -9.4, 6.965], [1.052, -5.646, 6.965], [-1.451, -1.891, 6.965], [-3.955, -14.407, 6.965], [-6.458, -10.652, 6.965], [-8.961, -6.897, 6.965], [-0.2, -11.904, 6.965], [-2.703, -8.149, 6.965], [-5.206, -4.394, 6.965]]}}, {"contact_thickness": "8 planes", "contact_strains": [0.0153, 0.002], "area_A2": 183.29, "weight": 0.5, "values": {"electron_barrier_eV": 1.657, "hole_barrier_eV": 2.331, "work_function_of_slab_underside_eV": 4.893, "vacuum_level_change_on_adding_sheet_eV": -1.038, "rigid_work_of_separation_J_per_m2": 0.935, "spacing_between_outer_planes_A": 2.407}, "largest_force_eV_per_A": 0.029, "structure_from_learned_potential": {"cell_A": [[-11.265, -7.51, 0.0], [7.51, -11.265, 0.0], [0.0, 0.0, 31.684]], "symbols": ["Sn", "Sn", "O", "O", "Sn", "Sn", "O", "O", "Sn", "Sn", "O", "O", "Sn", "Sn", "O", "O", "Sn", "Sn", "O", "O", "Sn", "Sn", "O", "O", "Sn", "Sn", "O", "O", "Sn", "Sn", "O", "O", "Sn", "Sn", "O", "O", "Sn", "Sn", "O", "O", "Sn", "Sn", "O", "O", "Sn", "Sn", "O", "O", "Sn", "Sn", "O", "O", "Ga", "Ga", "Ga", "Ga", "Ga", "Ga", "Ga", "Ga", "Ga", "Ga", "Ga", "Ga", "Ga", "Ga", "Ga", "Ga", "Ga", "Ga", "Ga", "Ga", "Ga", "Ga", "Ga", "Ga", "Ga", "Ga", "Ga", "Ga", "Ga", "Ga", "Ga", "Ga", "Ga", "Ga", "Ga", "Ga", "Ga", "Ga", "Ga", "Ga", "Ga", "Ga", "Ga", "Ga", "Ga", "Ga", "Ga", "Ga", "Ga", "Ga", "Ga", "Ga", "Ga", "Ga", "Ga", "Ga", "Ga", "Ga", "Ga", "Ga", "Ga", "Ga", "Ga", "Ga", "Ga", "Ga", "Ga", "Ga", "Ga", "Ga", "Ga", "Ga", "Ga", "Ga", "Ga", "Ga", "Ga", "Ga", "Ga", "Ga", "Ga", "Ga", "Ga", "Ga", "Ga", "Ga", "Ga", "Ga", "Ga", "Ga", "Ga", "Ga", "Ga", "Ga", "Ga", "Ga", "Ga", "Ga", "Ga", "Ga", "Ga", "Ga", "Ga", "Ga", "Ga", "Ga", "Ga", "Ga", "Ga", "Ga", "Ga", "Ga", "Ga", "Ga", "Ga", "Ga", "Ga", "Ga", "Ga", "Ga", "Ga", "Ga", "Ga", "Ga", "Ga", "Ga", "Ga", "Ga", "Ga", "Ga", "Ga", "Ga", "Ga", "Ga", "Ga", "Ga", "Ga", "Ga", "Ga", "Ga", "Ga", "Ga", "Ga", "Ga"], "positions_A": [[-12.073, -20.644, 24.615], [-10.177, -18.897, 22.164], [-12.023, -18.844, 23.337], [-10.128, -20.7, 23.536], [-11.964, -16.98, 24.621], [-10.221, -15.065, 22.215], [-11.975, -15.121, 23.484], [-10.139, -16.987, 23.304], [-8.216, -24.39, 24.671], [-6.342, -22.61, 22.175], [-8.206, -22.55, 23.387], [-6.33, -24.445, 23.451], [-8.203, -20.684, 24.557], [-6.377, -18.795, 22.253], [-8.253, -18.848, 23.271], [-6.308, -20.653, 23.324], [-8.32, -16.957, 24.501], [-6.484, -14.983, 22.251], [-8.325, -15.069, 23.375], [-6.434, -16.89, 23.29], [-8.341, -13.154, 24.579], [-6.495, -11.167, 22.172], [-8.404, -11.217, 23.571], [-6.552, -13.116, 23.316], [-4.501, -24.461, 24.618], [-2.665, -22.511, 22.34], [-4.452, -22.541, 23.546], [-2.656, -24.442, 23.286], [-4.52, -20.624, 24.587], [-2.675, -18.693, 22.245], [-4.543, -18.706, 23.398], [-2.687, -20.579, 23.296], [-4.562, -16.81, 24.522], [-2.707, -14.877, 22.166], [-4.619, -14.934, 23.289], [-2.744, -16.787, 23.327], [-4.667, -13.094, 24.574], [-2.732, -11.203, 22.375], [-4.657, -11.21, 23.44], [-2.756, -13.078, 23.535], [-4.654, -9.356, 24.684], [-2.672, -7.602, 22.295], [-4.55, -7.488, 23.547], [-2.678, -9.455, 23.673], [-0.828, -20.554, 24.605], [1.086, -18.663, 22.244], [-0.878, -18.634, 23.425], [0.993, -20.568, 23.432], [-0.888, -16.795, 24.605], [1.116, -15.049, 22.364], [-0.856, -14.93, 23.316], [1.083, -16.777, 23.657], [-2.57, -12.666, 20.018], [-4.825, -8.867, 20.117], [-7.384, -5.269, 20.105], [0.988, -10.039, 19.664], [-1.311, -6.322, 20.035], [-3.781, -2.615, 19.842], [4.895, -7.348, 19.562], [2.62, -3.652, 19.998], [0.142, 0.064, 19.632], [-5.187, -12.398, 19.898], [-7.633, -8.747, 19.971], [-2.474, -16.229, 19.69], [-1.612, -9.745, 20.132], [-4.165, -6.174, 20.128], [1.12, -13.606, 20.002], [2.149, -7.583, 19.654], [-0.345, -3.886, 19.961], [4.925, -11.407, 19.56], [-0.941, -14.437, 18.523], [-3.56, -10.649, 18.49], [-6.13, -7.039, 18.476], [2.396, -11.882, 18.442], [-0.132, -7.975, 18.358], [-2.713, -4.609, 18.441], [6.31, -9.267, 18.482], [3.767, -5.371, 18.422], [1.259, -2.016, 18.508], [-3.836, -14.359, 18.438], [-6.256, -10.461, 18.428], [-8.834, -7.034, 18.377], [-0.536, -11.845, 18.526], [-2.831, -7.979, 18.485], [-5.424, -4.383, 18.492], [3.531, -9.474, 18.482], [1.059, -5.5, 18.506], [-1.469, -2.144, 18.427], [-4.381, -13.768, 16.082], [-6.884, -10.013, 16.082], [-9.387, -6.258, 16.082], [-0.626, -11.265, 16.082], [-3.129, -7.51, 16.082], [-5.632, -3.755, 16.082], [3.129, -8.761, 16.082], [0.626, -5.006, 16.082], [-1.877, -1.252, 16.082], [4.181, -6.271, 16.082], [1.678, -2.516, 16.082], [6.684, -10.026, 16.082], [-3.329, -11.278, 16.082], [-5.832, -7.523, 16.082], [-0.826, -15.033, 16.082], [0.426, -8.775, 16.082], [-2.077, -5.02, 16.082], [2.929, -12.529, 16.082], [-3.129, -15.645, 14.679], [-5.632, -11.89, 14.679], [-8.136, -8.136, 14.679], [0.626, -13.142, 14.679], [-1.877, -9.387, 14.679], [-4.381, -5.632, 14.679], [4.381, -10.639, 14.679], [1.877, -6.884, 14.679], [-0.626, -3.129, 14.679], [5.432, -8.149, 14.679], [2.929, -4.394, 14.679], [0.426, -0.639, 14.679], [-2.077, -13.155, 14.679], [-4.58, -9.4, 14.679], [-7.084, -5.646, 14.679], [1.678, -10.652, 14.679], [-0.826, -6.897, 14.679], [-3.329, -3.142, 14.679], [5.006, -7.51, 12.306], [2.503, -3.755, 12.306], [0.0, 0.0, 12.306], [-2.503, -12.516, 12.306], [-5.006, -8.761, 12.306], [-7.51, -5.006, 12.306], [1.252, -10.013, 12.306], [-1.252, -6.258, 12.306], [-3.755, -2.503, 12.306], [2.303, -7.523, 12.306], [-0.2, -3.768, 12.306], [4.807, -11.278, 12.306], [-5.206, -12.529, 12.306], [-7.71, -8.775, 12.306], [-2.703, -16.284, 12.306], [-1.451, -10.026, 12.306], [-3.955, -6.271, 12.306], [1.052, -13.781, 12.306], [6.258, -9.387, 10.888], [3.755, -5.632, 10.888], [1.252, -1.877, 10.888], [-1.252, -14.394, 10.888], [-3.755, -10.639, 10.888], [-6.258, -6.884, 10.888], [2.503, -11.89, 10.888], [0.0, -8.136, 10.888], [-2.503, -4.381, 10.888], [3.555, -9.4, 10.888], [1.052, -5.646, 10.888], [-1.451, -1.891, 10.888], [-3.955, -14.407, 10.888], [-6.458, -10.652, 10.888], [-8.961, -6.897, 10.888], [-0.2, -11.904, 10.888], [-2.703, -8.149, 10.888], [-5.206, -4.394, 10.888], [3.129, -8.761, 8.476], [0.626, -5.006, 8.476], [-1.877, -1.252, 8.476], [-4.381, -13.768, 8.476], [-6.884, -10.013, 8.476], [-9.387, -6.258, 8.476], [-0.626, -11.265, 8.476], [-3.129, -7.51, 8.476], [-5.632, -3.755, 8.476], [0.426, -8.775, 8.476], [-2.077, -5.02, 8.476], [2.929, -12.529, 8.476], [4.181, -6.271, 8.476], [1.678, -2.516, 8.476], [6.684, -10.026, 8.476], [-3.329, -11.278, 8.476], [-5.832, -7.523, 8.476], [-0.826, -15.033, 8.476], [4.381, -10.639, 7.0], [1.877, -6.884, 7.0], [-0.626, -3.129, 7.0], [-3.129, -15.645, 7.0], [-5.632, -11.89, 7.0], [-8.136, -8.136, 7.0], [0.626, -13.142, 7.0], [-1.877, -9.387, 7.0], [-4.381, -5.632, 7.0], [1.678, -10.652, 7.0], [-0.826, -6.897, 7.0], [-3.329, -3.142, 7.0], [5.432, -8.149, 7.0], [2.929, -4.394, 7.0], [0.426, -0.639, 7.0], [-2.077, -13.155, 7.0], [-4.58, -9.4, 7.0], [-7.084, -5.646, 7.0]]}, "structure_after_dft": {"cell_A": [[-11.265, -7.51, 0.0], [7.51, -11.265, 0.0], [0.0, 0.0, 31.684]], "symbols": ["Sn", "Sn", "O", "O", "Sn", "Sn", "O", "O", "Sn", "Sn", "O", "O", "Sn", "Sn", "O", "O", "Sn", "Sn", "O", "O", "Sn", "Sn", "O", "O", "Sn", "Sn", "O", "O", "Sn", "Sn", "O", "O", "Sn", "Sn", "O", "O", "Sn", "Sn", "O", "O", "Sn", "Sn", "O", "O", "Sn", "Sn", "O", "O", "Sn", "Sn", "O", "O", "Ga", "Ga", "Ga", "Ga", "Ga", "Ga", "Ga", "Ga", "Ga", "Ga", "Ga", "Ga", "Ga", "Ga", "Ga", "Ga", "Ga", "Ga", "Ga", "Ga", "Ga", "Ga", "Ga", "Ga", "Ga", "Ga", "Ga", "Ga", "Ga", "Ga", "Ga", "Ga", "Ga", "Ga", "Ga", "Ga", "Ga", "Ga", "Ga", "Ga", "Ga", "Ga", "Ga", "Ga", "Ga", "Ga", "Ga", "Ga", "Ga", "Ga", "Ga", "Ga", "Ga", "Ga", "Ga", "Ga", "Ga", "Ga", "Ga", "Ga", "Ga", "Ga", "Ga", "Ga", "Ga", "Ga", "Ga", "Ga", "Ga", "Ga", "Ga", "Ga", "Ga", "Ga", "Ga", "Ga", "Ga", "Ga", "Ga", "Ga", "Ga", "Ga", "Ga", "Ga", "Ga", "Ga", "Ga", "Ga", "Ga", "Ga", "Ga", "Ga", "Ga", "Ga", "Ga", "Ga", "Ga", "Ga", "Ga", "Ga", "Ga", "Ga", "Ga", "Ga", "Ga", "Ga", "Ga", "Ga", "Ga", "Ga", "Ga", "Ga", "Ga", "Ga", "Ga", "Ga", "Ga", "Ga", "Ga", "Ga", "Ga", "Ga", "Ga", "Ga", "Ga", "Ga", "Ga", "Ga", "Ga", "Ga", "Ga", "Ga", "Ga", "Ga", "Ga", "Ga", "Ga", "Ga", "Ga", "Ga", "Ga", "Ga", "Ga", "Ga"], "positions_A": [[-12.066, -20.65, 24.653], [-10.181, -18.92, 22.187], [-12.023, -18.888, 23.364], [-10.093, -20.716, 23.601], [-11.97, -17.03, 24.666], [-10.285, -15.091, 22.237], [-11.999, -15.17, 23.558], [-10.149, -17.026, 23.342], [-8.186, -24.366, 24.726], [-6.304, -22.637, 22.196], [-8.154, -22.54, 23.411], [-6.302, -24.456, 23.502], [-8.154, -20.679, 24.569], [-6.362, -18.798, 22.241], [-8.226, -18.863, 23.275], [-6.258, -20.638, 23.313], [-8.315, -16.97, 24.493], [-6.521, -14.97, 22.246], [-8.35, -15.095, 23.37], [-6.445, -16.887, 23.259], [-8.368, -13.176, 24.591], [-6.523, -11.135, 22.195], [-8.439, -11.219, 23.642], [-6.606, -13.127, 23.315], [-4.492, -24.47, 24.667], [-2.666, -22.51, 22.369], [-4.418, -22.526, 23.628], [-2.683, -24.474, 23.328], [-4.495, -20.582, 24.586], [-2.61, -18.654, 22.248], [-4.527, -18.664, 23.354], [-2.667, -20.536, 23.32], [-4.571, -16.795, 24.497], [-2.689, -14.853, 22.186], [-4.649, -14.92, 23.276], [-2.728, -16.748, 23.359], [-4.709, -13.105, 24.582], [-2.752, -11.225, 22.414], [-4.703, -11.232, 23.463], [-2.776, -13.078, 23.601], [-4.671, -9.392, 24.744], [-2.686, -7.629, 22.361], [-4.535, -7.495, 23.675], [-2.696, -9.536, 23.753], [-0.845, -20.539, 24.647], [1.117, -18.643, 22.316], [-0.853, -18.584, 23.483], [0.975, -20.56, 23.496], [-0.875, -16.753, 24.642], [1.151, -15.034, 22.401], [-0.839, -14.904, 23.348], [1.115, -16.726, 23.725], [-2.604, -12.644, 19.97], [-4.87, -8.88, 20.17], [-7.374, -5.216, 20.075], [1.02, -10.002, 19.628], [-1.315, -6.286, 20.052], [-3.79, -2.58, 19.837], [4.881, -7.371, 19.544], [2.588, -3.676, 19.93], [0.109, 0.049, 19.616], [-5.198, -12.444, 19.881], [-7.642, -8.774, 19.995], [-2.486, -16.28, 19.666], [-1.603, -9.774, 20.114], [-4.098, -6.178, 20.153], [1.13, -13.642, 19.946], [2.178, -7.58, 19.641], [-0.304, -3.866, 19.903], [4.92, -11.408, 19.536], [-0.964, -14.431, 18.513], [-3.636, -10.62, 18.462], [-6.103, -7.024, 18.481], [2.393, -11.872, 18.424], [-0.202, -7.979, 18.351], [-2.674, -4.559, 18.422], [6.308, -9.265, 18.474], [3.751, -5.392, 18.396], [1.268, -1.968, 18.491], [-3.849, -14.397, 18.426], [-6.295, -10.511, 18.417], [-8.778, -7.041, 18.367], [-0.534, -11.846, 18.517], [-2.866, -8.015, 18.484], [-5.329, -4.42, 18.462], [3.532, -9.497, 18.465], [1.034, -5.57, 18.492], [-1.464, -2.139, 18.398], [-4.381, -13.768, 16.073], [-6.884, -10.013, 16.073], [-9.387, -6.258, 16.073], [-0.626, -11.265, 16.073], [-3.129, -7.51, 16.073], [-5.632, -3.755, 16.073], [3.129, -8.761, 16.073], [0.626, -5.006, 16.073], [-1.877, -1.252, 16.073], [4.181, -6.271, 16.073], [1.678, -2.516, 16.073], [6.684, -10.026, 16.073], [-3.329, -11.278, 16.073], [-5.832, -7.523, 16.073], [-0.826, -15.033, 16.073], [0.426, -8.775, 16.073], [-2.077, -5.02, 16.073], [2.929, -12.529, 16.073], [-3.129, -15.645, 14.686], [-5.632, -11.89, 14.686], [-8.136, -8.136, 14.686], [0.626, -13.142, 14.686], [-1.877, -9.387, 14.686], [-4.381, -5.632, 14.686], [4.381, -10.639, 14.686], [1.877, -6.884, 14.686], [-0.626, -3.129, 14.686], [5.432, -8.149, 14.686], [2.929, -4.394, 14.686], [0.426, -0.639, 14.686], [-2.077, -13.155, 14.686], [-4.58, -9.4, 14.686], [-7.084, -5.646, 14.686], [1.678, -10.652, 14.686], [-0.826, -6.897, 14.686], [-3.329, -3.142, 14.686], [5.006, -7.51, 12.31], [2.503, -3.755, 12.31], [0.0, 0.0, 12.31], [-2.503, -12.516, 12.31], [-5.006, -8.761, 12.31], [-7.51, -5.006, 12.31], [1.252, -10.013, 12.31], [-1.252, -6.258, 12.31], [-3.755, -2.503, 12.31], [2.303, -7.523, 12.31], [-0.2, -3.768, 12.31], [4.807, -11.278, 12.31], [-5.206, -12.529, 12.31], [-7.71, -8.775, 12.31], [-2.703, -16.284, 12.31], [-1.451, -10.026, 12.31], [-3.955, -6.271, 12.31], [1.052, -13.781, 12.31], [6.258, -9.387, 10.897], [3.755, -5.632, 10.897], [1.252, -1.877, 10.897], [-1.252, -14.394, 10.897], [-3.755, -10.639, 10.897], [-6.258, -6.884, 10.897], [2.503, -11.89, 10.897], [0.0, -8.136, 10.897], [-2.503, -4.381, 10.897], [3.555, -9.4, 10.897], [1.052, -5.646, 10.897], [-1.451, -1.891, 10.897], [-3.955, -14.407, 10.897], [-6.458, -10.652, 10.897], [-8.961, -6.897, 10.897], [-0.2, -11.904, 10.897], [-2.703, -8.149, 10.897], [-5.206, -4.394, 10.897], [3.129, -8.761, 8.483], [0.626, -5.006, 8.483], [-1.877, -1.252, 8.483], [-4.381, -13.768, 8.483], [-6.884, -10.013, 8.483], [-9.387, -6.258, 8.483], [-0.626, -11.265, 8.483], [-3.129, -7.51, 8.483], [-5.632, -3.755, 8.483], [0.426, -8.775, 8.483], [-2.077, -5.02, 8.483], [2.929, -12.529, 8.483], [4.181, -6.271, 8.483], [1.678, -2.516, 8.483], [6.684, -10.026, 8.483], [-3.329, -11.278, 8.483], [-5.832, -7.523, 8.483], [-0.826, -15.033, 8.483], [4.381, -10.639, 6.942], [1.877, -6.884, 6.942], [-0.626, -3.129, 6.942], [-3.129, -15.645, 6.942], [-5.632, -11.89, 6.942], [-8.136, -8.136, 6.942], [0.626, -13.142, 6.942], [-1.877, -9.387, 6.942], [-4.381, -5.632, 6.942], [1.678, -10.652, 6.942], [-0.826, -6.897, 6.942], [-3.329, -3.142, 6.942], [5.432, -8.149, 6.942], [2.929, -4.394, 6.942], [0.426, -0.639, 6.942], [-2.077, -13.155, 6.942], [-4.58, -9.4, 6.942], [-7.084, -5.646, 6.942]]}}], "notes_on_the_results": {"notes": ["in the first cell, the contact's top atoms have rearranged, by up to 0.41 Å over the learned potential's relaxation and DFT's, while the slab's underside was held flat, so the barriers and the step in the vacuum level include any change that this makes in the contact", "some of the sheet's atoms lie about a bond's length from the contact's, so mixed states may lie in its gap"]}, "run_times": ["starting structure from the learned potential PET-MAD, 2 runs (160 to 196 atoms): 164 to 225 s each on 16 vCPUs (AMD EPYC).", "r²SCAN+rVV10 relaxation in our DFT code, 2 runs (160 to 196 atoms): 2,056 to 2,296 s each on 60 vCPUs (Intel Xeon).", "r²SCAN+rVV10 single point in our DFT code, 2 runs (160 to 196 atoms): 323 to 639 s each on 60 vCPUs (AMD EPYC).", "r²SCAN+rVV10 single points on the whole and its two parts in our DFT code, 2 runs (160 to 196 atoms): 446 to 504 s each on 60 vCPUs (AMD EPYC, Intel Xeon)."]}